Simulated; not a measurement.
{"formula": "TbTmH2Br4", "space_group": "P-6m2", "property": "effective masses", "method": {"name": "r²SCAN+rVV10 without spin–orbit coupling or phonons, as the bare bands' conductivity masses, averaged over each edge's carriers at 300 K", "program": "Our DFT code and BoltzTraP2 26.3.1", "known_error": "We have no test with 4f electrons in the core, and in our tests against HSE06 with spin–orbit coupling, r²SCAN's mean masses were 8% off for the electrons of 12 semiconductors and 13% off for the holes of nine, which were mostly too light."}, "notes": ["A carrier's mass is the harmonic mean over directions.", "The distance to the next band is the least at one k-point, among the states within 0.1 eV of the edge.", "Real 4f levels, which are left out, can lie within the gap, and then take the place of a band edge.", "Coordinates of k are in the reciprocal axes of the conventional cell.", "The remaining notes are on the crystal's structure and ground state.", "Tb and Tm are calculated as trivalent, with their 4f electrons held in the core, so those moments and levels are left out. Their PAW files are pslibrary's, regenerated with an added f projector that was set by agreement with VASP.", "Tm's empty 4f level may really lie below the conduction band, and narrow the gap.", "The gap in r²SCAN+rVV10 is usually too narrow, unless a real 4f level lies inside it."], "values": {"electron_mass_mₑ": 1.4, "electron_masses_by_direction_mₑ": {"in the ab plane": 1.8, "along c": 1.1}, "electron_density_of_states_mass_mₑ": 4.8, "effective_density_of_conduction_states_at_300_K_per_cm3": 2.6e+20, "conduction_bottom_at": "near k = (0.15, 0.03, 0)", "distance_to_the_next_conduction_band_eV": 0.12, "hole_mass_mₑ": 1.5, "hole_masses_by_direction_mₑ": {"in the ab plane": 1.8, "along c": 1.1}, "hole_density_of_states_mass_mₑ": 1.8, "effective_density_of_valence_states_at_300_K_per_cm3": 6.3e+19, "valence_top_at": "Γ", "distance_to_the_next_valence_band_eV": 0.32}, "structure": {"cell": {"a": 3.782, "c": 13.966}, "sites": [["Tb", "1a", 0, 0, 0], ["Tm", "1b", 0, 0, 0.5], ["H", "1c", "1/3", "2/3", 0], ["H", "1f", "2/3", "1/3", 0.5], ["Br", "2h", "1/3", "2/3", 0.3657], ["Br", "2i", "2/3", "1/3", 0.1378]], "relaxed_in": "r²SCAN+rVV10", "starting_structure": "a calculated one from the Open Quantum Materials Database"}, "ground_state": {"method": "r²SCAN+rVV10", "program": "our DFT code", "energy_above_hull_meV_per_atom": 2, "magnetic_order_without_4f_moments": "none"}, "run_times": {"this_property": ["Our DFT code, r²SCAN+rVV10 single point with band energies, 2 runs (8 atoms, 72 k-points): 7 s (bands at 1 k-point) and 11 s (bands at 32 k-points) on 4 vCPUs (Intel Xeon).", "Our DFT code, r²SCAN+rVV10 single point with band energies, 4 runs (8 atoms, 72 k-points): from 9 s to 18 s (both of those: bands at 320 k-points) on 16 vCPUs (Intel Xeon), summing to 50 s.", "BoltzTraP2, band interpolation and Boltzmann transport (8 atoms, 8 bands, 342 irreducible k-points): 5 s on 4 vCPUs (AMD EPYC).", "Together these used 15 vCPU-minutes."]}}